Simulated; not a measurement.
{"formula": "NiAuGa", "space_group": "C2/m", "property": "orbital make-up of the electronic states", "method": {"name": "r²SCAN, with Löwdin's projections of the states", "program": "our DFT code", "known_error": "In our tests on 61 crystals, our DFT code and VASP agreed within 0.05 eV on a centre and 1 point on a share nine times in ten, but another choice of orbitals often changes a share by 10 to 60% of itself, and typically moves a centre by 0.1 eV, or by 0.3 for an early metal's d and 0.7 for a metal's p."}, "notes": ["Our DFT code projects the states on free atoms' orbitals, made orthogonal by Löwdin's method, and our own script averages over energy, so counts and shares are approximate.", "A shell's centre is the mean energy of the middle 80% of its filled states, over all its element's atoms, and its marks are the means around their 10% and 90% points. Its count includes its share of the bonds, so a formally empty shell has one too.", "Energies are from the Fermi level, and states are counted down to −12 eV, or −17 for Ga 4s and Ga 4p. A shell may have gaps between its marks, so its centre is a mean and needn't be a level. Weight in a distant band can pull a mark far out, and the centre too.", "Densities of states are of both spins, and are converged to about 5%, except beside narrow peaks and in dips. Those at the Fermi level are averaged over about 0.1 eV, so beside a steep edge they take in its tail.", "The rest of the states lies in shells that aren't named, such as most elements' outer s, or in no orbital, as between the atoms. Most metals' empty p shells aren't projected on, so their neighbours' counts and shares take in part of that weight.", "These states are calculated without spin–orbit coupling, which would split Au 5d."], "structure": {"cell": {"a": 5.318, "b": 5.34, "c": 6.151, "beta": 95.45}, "sites": [["Ni", "4g", 0, 0.2486, 0], ["Au", "4i", 0.2854, 0, 0.3346], ["Ga", "4i", 0.2224, 0, 0.7487]], "relaxed_in": "r²SCAN", "starting_structure": "a calculated one from the Alexandria database"}, "values": {"filled_shells": {"Ni 3d": {"electrons_per_atom": 8.9, "centre_eV": -1.82, "lower_mark_eV": -3.6, "upper_mark_eV": -0.9}, "Au 5d": {"electrons_per_atom": 9.6, "centre_eV": -5.13, "lower_mark_eV": -6.6, "upper_mark_eV": -3.2}, "Ga 4s": {"electrons_per_atom": 1.4, "centre_eV": -7.16, "lower_mark_eV": -9.7, "upper_mark_eV": -1.8}, "Ga 4p": {"electrons_per_atom": 2.4, "centre_eV": -4.2, "lower_mark_eV": -7.7, "upper_mark_eV": -1.0}}, "states_at_the_fermi_level_per_eV_per_atom": 0.33, "mean_states_per_eV_per_atom_in_ranges_from_the_fermi_level": {"−1.5 to 0 eV": 1.03, "−0.3 to 0 eV": 0.27, "0 to 0.3 eV": 0.33, "0 to 1.5 eV": 0.36}, "shares_at_the_fermi_level_percent": {"Ni 3d": 43, "Ga 4p": 26, "Ga 4s": 9, "Au 5d": 8, "the rest": 13}, "states_at_the_fermi_level_per_eV_per_atom_of_its_element": {"Ni 3d": 0.43, "Au 5d": 0.083, "Ga 4s": 0.086, "Ga 4p": 0.26}}, "ground_state": {"method": "r²SCAN", "program": "our DFT code", "energy_above_hull_meV_per_atom": 51, "magnetic_order": "none"}, "notes_on_the_results": {"notes": ["Within 1.5 eV of the Fermi level the density of states, per eV and atom and averaged over about 0.1 eV, is highest (2.37) at −1.20 eV. It stays above half of that from −1.78 to −0.98 eV, which reaches beyond those 1.5 eV. Within 1.5 eV of the Fermi level it is lowest (0.26) at −0.20 eV."]}, "run_times": {"this_property": ["Our DFT code, r²SCAN single point with density of states (6 atoms, 600 k-points, 3,564-point k-mesh for the density of states): 27 s on 16 vCPUs (AMD EPYC)."]}}